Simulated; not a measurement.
{"what": "Modifying a surface, as before an etch: added Cl, on bare NiSi(010), in the setting Pnma, whose b is the shortest axis", "coverage": "16 Cl atoms in the cell, which is 14.2 per nm², or 4 for each (1×1) cell of the unreconstructed face", "series": "The coverage changes, through 1, 4, 8, 12 and 16 in the cell.", "method": "Plane-wave PAW DFT in our DFT code, with a smooth cutoff centred on 570 eV, a shifted 3×3 mesh, a dipole correction, and Gaussian smearing of 0.2 eV, extrapolated to zero. Slabs and gases were relaxed in r²SCAN+rVV10. RPBE and rev-vdW-DF2 are single points on the r²SCAN+rVV10 structures and lattice, and of those only rev-vdW-DF2 has dispersion. The cell keeps the untreated lattice, so a modified layer can be strained. Energies have no zero-point, thermal or spin–orbit terms, and none is a barrier. Each slab's energy had a search for lower electronic states, spin-polarised ones included. Each gas is the lowest of a few shapes, in each functional's own lowest spin, which needn't be the measured ground state.", "starting_surface": "Ni₄₀Si₄₀, over 112.9 Å². The slab was cut from the bulk crystal, with 5 atomic layers. The lowest 2 are held at the bulk's places. This five-layer slab takes a (1×2) distortion of up to 0.5 Å, which is calculated and not a measured one, and an adsorbate can change it.", "search": "Basin hopping with short anneals, on the learned potentials PET-MAD-XS and PET-MAD-S (1.6), which have no spin, tried 16,349 structures, with the added atoms on the surface, in its bonds and beneath it. From the lowest, 400 more were tried on another learned potential. In at least one round the lowest there didn't count, as part of its layer had come off or stood too high. The lowest structures with other added elements were also tried here, first on a learned potential. The surface's own atoms could move, but none was added or lost. A structure didn't count if a molecule had come off, if two like added atoms had bonded, if one lay among the held atoms, or if it stood over 6 Å above the starting top. As that limit had refused lower structures here, a last search of 3,499 more, and then on the other potential, allowed 9 Å. DFT calculated 24 of them and relaxed 11, with PET-MAD-S choosing the optimiser's steps. DFT ranked them without spin, apart from the few that had a search for lower states, and then tried 22 of the others again with spin. The lowest in this cell needn't be the real surface's form, nor one that it can reach.", "known_errors": "This surface's values haven't been checked against measurements. On elemental metals, r²SCAN+rVV10 overbound 14 measured adatoms by a mean 12% of their bonds (0.41 eV), and RPBE erred by 5%. Against nine measured enthalpies of reactions among main-group gases, the bare electronic energies were off by a mean 2% (0.16 eV) in r²SCAN+rVV10, 8% in RPBE, 5% in rev-vdW-DF2 and 2% in HSE06. Against four of tungsten's fluorides, which also lack spin–orbit coupling, r²SCAN+rVV10 overbound by a mean 7% (0.9 eV). Removal energies haven't been checked against measurements, and aren't etch rates. They can jump by several eV between coverages, with how well the hole heals. Of about 1,600 whose remaining atoms another calculation also reached, a fifth were over 10% lower with the rest in its lowest known form. RPBE's removal energies can be far below the others'. In one test each on Si, TiN and HfO₂, relaxing the slabs in RPBE at its own volume raised them by 1, 5 and 19% (up to 0.65 eV), which closed under a fifth of that difference. A second search, twice as hard and from another seed, ended over 0.05 eV a cell above or below the first in 3 of 78 plain overlayers, and in 33 of 76 rebuilt layers. Those 33 differed by a median 3% of the mean reaction energy (0.04 eV), and four by over 10%. On the same structures and one k-point, VASP differed from our DFT code by a mean 0.7% in both 173 reaction energies (0.01 eV) and 100 removal energies (0.03 eV). Lower structures can still have been missed. A rebuilt layer's shift of levels depends on the structure that its search ended in, which all the methods share. In 76 such layers a second search moved it by a mean 22% (0.24 eV) in r²SCAN+rVV10, and by up to 2 eV, with a change of sign. It moved 78 plain overlayers' shifts by a mean 4%, and seven of those by 0.05 to 0.5 eV.", "lowest_structure_in_r²SCAN+rVV10": "Back bonds broken in the cell: 18. Added atoms that lie beneath a neighbour: 2. Atoms other than H, N, O, S and halogens that lie over 1.2 Å from the starting places that they best match: 4 Ni (up to 3.2 Å) and 3 Si (up to 6.0 Å; 2 lifted by over 1.5 Å, and at most 4.3). New bonds among the surface's own atoms: 4 Ni–Ni and 7 Ni–Si.", "reaction_energies_eV (negative is downhill)": [{"reaction": "1/2 Cl₂(g) → Cl(surface)", "mean_from_the_starting_surface": {"r²SCAN+rVV10": -1.86, "RPBE": -1.33, "rev-vdW-DF2": -1.67}, "methods_on_its_sign": "they agree", "mean_from_12_to_16_in_the_cell": {"r²SCAN+rVV10": -1.23, "RPBE": -1.08, "rev-vdW-DF2": -1.11}}, {"reaction": "Cl(g) → Cl(surface)", "mean_from_the_starting_surface": {"r²SCAN+rVV10": -3.17, "RPBE": -2.62, "rev-vdW-DF2": -3.08}, "methods_on_its_sign": "they agree"}, {"reaction": "HCl(g) → Cl(surface) + 1/2 H₂(g)", "mean_from_the_starting_surface": {"r²SCAN+rVV10": -0.9, "RPBE": -0.42, "rev-vdW-DF2": -0.8}, "methods_on_its_sign": "they agree"}], "taking_off_an_atom": {"about": "The energy to take one atom of the surface into the gas, alone or with ligands from within 5 Å. PET-MAD-S ranked up to 12 unlike atoms that have enough within that reach, mostly with only their own and the nearest others, and DFT relaxed what the easiest of those left behind. That had no further search, so each value is an upper bound on its reaction's energy in this cell. A lone atom was taken from a modified site. Bonds and moves are net changes, since a like atom can drop into the hole. Only these products were tried.", "from_this_surface": [{"leaves_as": "Ni(g)", "its_unpaired_electrons_in_r²SCAN+rVV10": 2, "energy_eV": {"r²SCAN+rVV10": 5.38, "RPBE": 4.58, "rev-vdW-DF2": 5.41}, "methods_on_the_sign": "they agree", "bonds_cut": {"Ni–Ni": 1, "Ni–Si": 5, "Ni–Cl": 1}, "atoms_tried": 6, "largest_move_of_the_rest_Å": 0.33}, {"leaves_as": "NiCl₂(g)", "its_unpaired_electrons_in_r²SCAN+rVV10": 2, "energy_eV": {"r²SCAN+rVV10": 3.23, "RPBE": 2.07, "rev-vdW-DF2": 3.42}, "methods_on_the_sign": "they agree", "bonds_cut": {"Ni–Si": 3, "Si–Cl": 1, "Ni–Cl": 1}, "net_bonds_gained_by_the_rest": {"Si–Si": 1}, "its_ligands": "It had 1 of its 2 ligands, and took 1 from other atoms.", "atoms_tried": 8, "largest_move_of_the_rest_Å": 1.7}, {"leaves_as": "SiCl₄(g)", "its_unpaired_electrons_in_r²SCAN+rVV10": 0, "energy_eV": {"r²SCAN+rVV10": 0.16, "RPBE": -1.31, "rev-vdW-DF2": 0.08}, "methods_on_the_sign": "they disagree, though the two with dispersion agree", "bonds_cut": {"Si–Cl": 1, "Ni–Cl": 2}, "net_bonds_gained_by_the_rest": {"Ni–Si": 1, "Ni–Cl": 1}, "its_ligands": "It had 4 of its 4 ligands, but by the net change it left 1 of those behind, and took 1 from other atoms.", "atoms_tried": 4, "largest_move_of_the_rest_Å": 1.09}], "from_the_starting_surface": [{"leaves_as": "Ni(g)", "its_unpaired_electrons_in_r²SCAN+rVV10": 2, "energy_eV": {"r²SCAN+rVV10": 5.79, "RPBE": 5.2, "rev-vdW-DF2": 5.89}, "methods_on_the_sign": "they agree", "bonds_cut": {"Ni–Si": 4}, "atoms_tried": 3, "largest_move_of_the_rest_Å": 0.39, "with_the_rest_in_its_lowest_known_form": {"about": "Another calculation reached a lower structure of the remaining atoms, by taking NiO off the surface with added O (1 in the cell). Getting there from this one may take several hops, which weren't calculated.", "energy_eV": {"r²SCAN+rVV10": 5.63, "RPBE": 5.11, "rev-vdW-DF2": 5.75}}}]}, "the_modified_layer": {"about": "All in r²SCAN+rVV10, as means over each group. For the surface's own atoms, two numbers are the values before and after the modification. Bonds are judged by distance. A back bond joins two of the starting surface's atoms, other than H and terminal groups, and counts as broken once it's 25% longer or another atom has gone into it. ICOHP (more negative for a stronger covalent bond, and not a bond energy) and the bond order ICOBI come from our DFT code's own, still provisional projection, and compare only between bonds of the same elements. Bader's charges are left out where their basins are in doubt. Löwdin's depend on the projection, and show only trends.", "added_atoms": [{"atoms": "11 Cl, bonded to 1 Si", "height_over_those_Å": 1.18, "Bader_charge_e": -0.75, "Löwdin_charge_e": -0.19, "Cl–Si": {"length_Å": 2.044, "range_Å": [2.0, 2.1], "ICOHP_eV": -7.27, "ICOBI": 0.88}}, {"atoms": "2 Cl, bonded to 2 Ni", "height_over_those_Å": 1.06, "Bader_charge_e": -0.52, "Löwdin_charge_e": -0.31, "Cl–Ni": {"length_Å": 2.277, "range_Å": [2.2, 2.35], "ICOHP_eV": -1.77, "ICOBI": 0.23}}, {"atoms": "2 Cl, bonded to 1 Ni and 1 Si, with at least one of those over 0.6 Å above it", "height_over_those_Å": 0.18, "Bader_charge_e": -0.74, "Löwdin_charge_e": -0.16, "Cl–Ni": {"length_Å": 2.323, "ICOHP_eV": -1.58, "ICOBI": 0.17}, "Cl–Si": {"length_Å": 2.077, "ICOHP_eV": -6.65, "ICOBI": 0.77}}, {"atoms": "1 Cl, bonded to 1 Ni and 1 Si", "height_over_those_Å": 1.9, "Bader_charge_e": -0.7, "Löwdin_charge_e": -0.2, "Cl–Ni": {"length_Å": 2.408, "ICOHP_eV": -1.03, "ICOBI": 0.15}, "Cl–Si": {"length_Å": 2.148, "ICOHP_eV": -5.67, "ICOBI": 0.7}}], "lowest_and_highest_added_atom_over_the_starting_top_Å": [0.37, 5.43], "mean_distance_to_the_nearest_like_added_atom_Å": {"Cl": 3.27}, "the_surface's_atoms": [{"atoms": "7 Ni, bonded to 1 Cl of the added atoms", "rise_Å": 0.02, "Bader_charge_e": [-0.44, -0.17], "change_of_Löwdin_charge_e": 0.0, "back_bonds_an_atom": {"before": 4.7, "kept": 2.9, "broken": 1.9, "new": {"Ni": 1.0, "Si": 0.9}}, "kept_back_bonds": {"to": "Si", "length_Å": [2.28, 2.341], "ICOHP_eV": [-2.09, -2.0], "ICOBI": [0.33, 0.319]}}, {"atoms": "6 Si, bonded to 1 Cl of the added atoms", "rise_Å": 0.17, "Bader_charge_e": [0.29, 1.02], "change_of_Löwdin_charge_e": 0.3, "back_bonds_an_atom": {"before": 5.0, "kept": 4.2, "broken": 0.8, "new": {"Ni": 0.8, "Si": 0.2}}, "kept_back_bonds": {"to": "Ni, Si", "length_Å": [2.382, 2.421], "ICOHP_eV": [-2.17, -2.06], "ICOBI": [0.353, 0.32]}}, {"atoms": "2 lifted Si, bonded to 4 Cl of the added atoms", "rise_Å": 4.3, "Bader_charge_e": [0.29, 3.01], "change_of_Löwdin_charge_e": 1.44, "back_bonds_an_atom": {"before": 5.0, "kept": 0.0, "broken": 5.0}}], "broken_back_bonds_in_the_cell": 18}, "levels_eV": {"work_function_before_and_after": {"r²SCAN+rVV10": [4.78, 4.72], "RPBE": [4.55, 4.55], "rev-vdW-DF2": [4.87, 4.82]}, "its_change": {"r²SCAN+rVV10": -0.07, "RPBE": 0.0, "rev-vdW-DF2": -0.05}}, "other_structures": {"others_that_r²SCAN+rVV10_relaxed_to_within_0.01_to_0.2_eV_a_cell": 1, "some_with_other_sites_or_bonds (which needn't be the next lowest)": [{"r²SCAN+rVV10_energy_above_this_one_eV_a_cell": 0.09, "added_atoms": "10 Cl bonded to 1 Si; 2 Cl bonded to 1 Ni and 1 Si; 2 Cl bonded to 1 Ni and 1 Si, with at least one of those over 0.6 Å above it; 2 Cl bonded to 2 Ni. Broken bonds of the surface's own: 20. New ones: 10."}]}, "structure": {"about": "Relaxed in r²SCAN+rVV10, in Cartesian Å, and without its 32 deepest atoms.", "cell": [[10.179, 0.0, 0.0], [0.0, 11.095, 0.0], [0.0, 0.0, 26.0]], "added": ["Cl 7.20 7.84 14.04", "Cl 4.74 2.35 14.00", "Cl 0.09 6.63 13.77", "Cl 1.51 3.00 13.70", "Cl 2.68 11.09 12.94", "Cl 7.74 5.00 12.40", "Cl 8.79 7.99 11.18", "Cl 3.44 2.72 11.05", "Cl 0.05 0.93 10.88", "Cl 5.46 7.06 10.77", "Cl 2.00 7.77 10.69", "Cl 5.12 10.53 10.57", "Cl 7.04 2.17 10.56", "Cl 0.42 4.51 10.46", "Cl 8.05 10.44 9.06", "Cl 3.39 5.47 8.98"], "others": ["Si 3.06 1.96 12.95", "Si 8.47 6.82 12.86", "Ni 2.99 1.83 8.97", "Ni 8.53 7.26 8.97", "Si 0.89 1.04 8.96", "Si 6.32 6.84 8.89", "Si 4.33 0.03 8.75", "Si 9.61 5.33 8.74", "Si 1.63 8.18 8.69", "Si 6.66 2.68 8.58", "Ni 10.03 9.51 8.51", "Ni 7.43 4.82 8.47", "Ni 2.29 10.34 8.45", "Ni 0.75 3.35 8.39", "Ni 4.85 3.96 8.32", "Ni 6.79 8.92 7.88", "Si 8.69 3.30 7.29", "Si 3.62 8.94 7.25", "Ni 0.18 7.09 7.25", "Ni 5.04 1.71 7.23", "Si 3.10 3.22 7.15", "Ni 2.67 6.73 7.13", "Ni 7.63 1.17 7.01", "Si 1.09 5.04 6.96", "Si 5.90 10.76 6.91", "Ni 5.19 7.39 6.91", "Si 8.74 8.62 6.90", "Si 5.93 5.23 6.88", "Ni 0.03 1.71 6.87", "Si 0.79 10.69 6.84", "Ni 2.55 1.06 6.77", "Ni 7.73 6.63 6.76", "Ni 7.61 4.46 5.43", "Ni 7.55 10.05 5.42", "Ni 2.50 10.00 5.40", "Si 1.65 7.80 5.40", "Ni 4.99 3.82 5.39", "Si 6.67 2.32 5.36", "Si 4.14 6.07 5.36", "Si 9.36 5.99 5.36", "Si 9.20 0.47 5.33", "Ni 10.11 3.82 5.33", "Si 4.18 0.51 5.33", "Ni 2.52 4.52 5.32", "Ni 5.00 9.40 5.31", "Ni 10.15 9.32 5.28", "Si 6.70 7.91 5.26", "Si 1.61 2.35 5.24"]}, "run_times": ["r²SCAN+rVV10 relaxation of the starting surface in our DFT code, with other functionals' single points (80 atoms): 3,146 s on 16 vCPUs (Intel Xeon).", "r²SCAN+rVV10 relaxations of a gas in our DFT code, with other functionals' single points, 7 runs (1 to 5 atoms): 29 to 1,291 s each on 8 vCPUs (AMD EPYC).", "relaxations with the treatment undone, on the learned potential PET-MAD-S (1.6): 28 s on 32 vCPUs (AMD EPYC 9755).", "r²SCAN+rVV10 relaxations of the surfaces that products leave behind, in our DFT code, with other functionals' single points, 2 runs (79 to 91 atoms): 815 to 4,578 s each on 32 vCPUs (AMD EPYC 9755, Intel Xeon).", "basin hopping on the learned potentials PET-MAD-XS and PET-MAD-S (1.6), 3 runs (96 atoms): 1,578 to 2,437 s each on 16 vCPUs (AMD EPYC).", "random changes to structures, with no calculation, 3 runs: 5 to 6 s each on 4 vCPUs (AMD EPYC, AMD EPYC 9755, Intel Xeon).", "relaxations with a learned potential, and not DFT, 5 runs (96 atoms): 2 to 36 s each on one shared H100.", "r²SCAN+rVV10 relaxations of a coverage's candidates in our DFT code, with other functionals' single points, 4 runs (96 atoms): 2,112 to 7,936 s each on 32 vCPUs (AMD EPYC 9755, Intel Xeon)."]}